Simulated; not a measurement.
{"material": "Ni3Bi2Se2", "space_group": "C2/m (12)", "method": "Plane-wave PAW DFT in our DFT code, on a perfect, fully ordered crystal, which may really be disordered, or stable only at another pressure or temperature. The main method, r²SCAN, relaxed it at 0 K within its space group, and searched its primitive cell for a lower electronic or magnetic state. Its Fermi surface is in r²SCAN, PBEsol, LAK (the meta-GGA of Lebeda, Aschebrock and Kümmel), HSE06 and r²SCAN with spin–orbit coupling, all from that structure and any moments, with no further search. Spin–orbit coupling is left out unless it's named. The interpolated bands were cut into sheets at a row of energies, for a thermal mean at 295 K, and Chambers's formula was summed over the electrons' semiclassical orbits on them, without magnetic breakdown. Except in any section on phonons, the scattering isn't calculated. Every state is assumed to have either the same mean free path λ or the same relaxation time, whose size then cancels from the weak-field Hall coefficient.", "definitions": "The Hall tensor R is that of E = (R B) × J, and is negative for electrons. Its mean is a third of its trace. The Hall density is 1/|eR|, from that mean, and counts the carriers only for a single round pocket. ρλ is the resistivity times an equal path, and its mean is that of the mean conductivity. The Hall mobility is the size of the mean R over the mean resistivity, so in an anisotropic metal it mixes directions. It's left out where the anisotropy is extreme, or puts it above the mobility for every choice of axes. The ballistic conductance is per area of the named plane. x lies along a, y in the plane of a and b, and z at right angles to both.", "tests": "Our tests, as shares of a Hall tensor's largest component (or of 0.5e-10 m³/C, if that is more), for assumed scattering: in the main method, finer meshes and sheets moved about 4,000 metals' tensors at 0 K by a median 0.3%, about one in 100 by over 10%, and the worst by 56%. Our own sum over the triangles stands in for the orbits where the usual sheets failed, where ρλ differs over tenfold between directions, or where the tensors at 0 and 295 K lie very far apart. In PBEsol, VASP with BoltzTraP2 repeated 131 cells of up to 8 atoms within a median 2.5% for equal paths and 5% for equal times, though a tenth were over about 20% off, and the worst 73%. The finer settings moved the mean transverse magnetoresistance at 100 T nm by a median 0.3% of itself and up to 20%, where it's over 0.001%. HSE06's k-mesh is twice as coarse as the others', and neither it nor the phonons' meshes were tested.", "lab_check": "Our Hall coefficients missed their lab check, which was fixed beforehand for equal paths. In 15 nonmagnetic compounds at room temperature, two of them silicides and none an aluminide, the main method's differed from the measured ones by a median 59%, with one sign wrong, and 5 of 14 elements' signs were wrong too. For equal times the compounds' differed by 57%, with no sign wrong. With the phonons' own scattering they differed by 39%, with no sign wrong, in the 14 that gave a value. Most of the measurements are of films or were read off figures, and three doubtful ones were left out. Other studies of three of our worst misses, which we looked for only afterwards, differ from those used by up to tenfold and lie nearer to ours, so these figures may overstate our errors up to twofold.", "doubts": ["Some of these results are doubtful; see the notes after them."], "with_the_phonons'_scattering": "Its phonons weren't calculated, so its stability is unchecked too.", "Hall_coefficient_at_295_K_for_assumed_scattering_1e-10_m3_C": {"r²SCAN": {"equal_mean_free_paths": {"xx": 2.63, "xz": -1.33, "yy": 3.77, "zx": -1.05, "zz": -1.69, "mean": 1.57}, "equal_relaxation_times": {"xx": 5.97, "xz": -0.33, "yy": 5.5, "zx": -0.657, "zz": -0.607, "mean": 3.62}}, "PBEsol": {"equal_mean_free_paths": {"xx": 0.596, "xz": -1.22, "yy": 2.8, "zx": -0.995, "zz": -2.54, "mean": 0.286}, "equal_relaxation_times": {"xx": 4.57, "xz": -0.449, "yy": 5.49, "zx": -0.688, "zz": -0.509, "mean": 3.18}}, "LAK": {"equal_mean_free_paths": {"xx": 3.44, "xz": -1.05, "yy": 4.05, "zx": -0.858, "zz": -1.26, "mean": 2.08}, "equal_relaxation_times": {"xx": 6.73, "xz": -0.1, "yy": 5.39, "zx": -0.529, "zz": -0.767, "mean": 3.78}}, "HSE06": {"equal_mean_free_paths": {"xx": 2.18, "xz": -1.15, "yy": 4.12, "zx": -0.818, "zz": -0.161, "mean": 2.05}, "equal_relaxation_times": {"xx": 5.19, "xz": -0.314, "yy": 5.33, "zx": -0.572, "zz": -0.362, "mean": 3.39}}, "r²SCAN with spin–orbit coupling": {"equal_mean_free_paths": {"xx": -0.006, "xz": -0.255, "yy": 3.01, "zx": -0.239, "zz": -4.05, "mean": -0.349}, "equal_relaxation_times": {"xx": -0.765, "xz": 0.576, "yy": 4.59, "zx": 0.108, "zz": -4.77, "mean": -0.317}}}, "its_mean_for_equal_paths": {"sign": "The methods disagree on its sign.", "range_across_methods_1e-10_m3_C": 2.43, "as_percent_of_their_mean_size": 190.0}, "from_that_mean": {"r²SCAN": {"sign": "as of holes", "Hall_density_1e22_per_cm3": 3.97, "Hall_density_per_atom": 0.774, "Hall_mobility_for_each_nm_of_path_cm2_V_s": 0.697}, "PBEsol": {"sign": "as of holes", "Hall_density_1e22_per_cm3": 21.8, "Hall_density_per_atom": 4.25, "Hall_mobility_for_each_nm_of_path_cm2_V_s": 0.129}, "LAK": {"sign": "as of holes", "Hall_density_1e22_per_cm3": 3.0, "Hall_density_per_atom": 0.586, "Hall_mobility_for_each_nm_of_path_cm2_V_s": 0.914}, "HSE06": {"sign": "as of holes", "Hall_density_1e22_per_cm3": 3.05, "Hall_density_per_atom": 0.595, "Hall_mobility_for_each_nm_of_path_cm2_V_s": 0.916}}, "by_band_in_r²SCAN_for_equal_paths": {"about": "The bands near the Fermi level, upwards in energy, but for those with next to no part. Two that a screw axis sticks together on a face of the zone count as one.", "bands": [{"percent_of_the_conductivity": 11.1, "part_of_the_mean_Hall_coefficient_1e-10_m3_C": 1.86}, {"percent_of_the_conductivity": 38.5, "part_of_the_mean_Hall_coefficient_1e-10_m3_C": 3.85}, {"percent_of_the_conductivity": 48.9, "part_of_the_mean_Hall_coefficient_1e-10_m3_C": -3.31}, {"percent_of_the_conductivity": 1.5, "part_of_the_mean_Hall_coefficient_1e-10_m3_C": -0.828}]}, "magnetoresistance": {"about": "The rise of the resistivity in a field, in % and to no finer than 0.001, for equal paths. It depends only on the field times the path. A mean is over fields and currents along x, y and z. These values have no lab check.", "transverse_mean": {"r²SCAN": {"100 T nm": 1.4, "1000 T nm": 42.0}, "PBEsol": {"100 T nm": 1.6, "1000 T nm": 45.0}, "LAK": {"100 T nm": 1.4, "1000 T nm": 41.0}, "HSE06": {"100 T nm": 1.4, "1000 T nm": 42.0}, "r²SCAN with spin–orbit coupling": {"100 T nm": 1.3, "1000 T nm": 47.0}}, "longitudinal_mean": {"r²SCAN": {"100 T nm": 0.78, "1000 T nm": 19.0}, "PBEsol": {"100 T nm": 0.91, "1000 T nm": 20.0}, "LAK": {"100 T nm": 0.74, "1000 T nm": 18.0}, "HSE06": {"100 T nm": 0.78, "1000 T nm": 18.0}, "r²SCAN with spin–orbit coupling": {"100 T nm": 0.64, "1000 T nm": 18.0}}, "in_r²SCAN_at_100_T_nm": {"field along x": {"current along x": 0.57, "current along y": 0.79, "current along z": 1.3}, "field along y": {"current along x": 1.1, "current along y": 0.74, "current along z": 1.6}, "field along z": {"current along x": 1.9, "current along y": 1.7, "current along z": 1.0}}}, "Fermi_surface": {"r²SCAN": {"rho_lambda_1e-16_ohm_m2": {"xx": 18.1, "xz": 2.1, "yy": 22.1, "zx": 2.1, "zz": 31.6, "mean": 22.6}, "mean_speed_1e5_m_s": 5.98, "ballistic_conductance_1e15_S_m2": {"(001)": 0.259, "(100)": 0.323, "(010)": 0.327, "(110)": 0.334, "(101)": 0.269, "(011)": 0.296, "(111)": 0.286}}, "PBEsol": {"rho_lambda_1e-16_ohm_m2": {"xx": 18.4, "xz": 2.13, "yy": 21.8, "zx": 2.13, "zz": 29.2, "mean": 22.2}, "mean_speed_1e5_m_s": 5.48, "ballistic_conductance_1e15_S_m2": {"(001)": 0.276, "(100)": 0.325, "(010)": 0.332, "(110)": 0.339, "(101)": 0.281, "(011)": 0.309, "(111)": 0.297}}, "LAK": {"rho_lambda_1e-16_ohm_m2": {"xx": 17.9, "xz": 1.99, "yy": 22.1, "zx": 1.99, "zz": 32.8, "mean": 22.7}, "mean_speed_1e5_m_s": 6.15, "ballistic_conductance_1e15_S_m2": {"(001)": 0.251, "(100)": 0.324, "(010)": 0.327, "(110)": 0.332, "(101)": 0.265, "(011)": 0.291, "(111)": 0.282}}, "HSE06": {"rho_lambda_1e-16_ohm_m2": {"xx": 18.0, "xz": 2.59, "yy": 21.2, "zx": 2.59, "zz": 32.8, "mean": 22.3}, "mean_speed_1e5_m_s": 7.95, "ballistic_conductance_1e15_S_m2": {"(001)": 0.254, "(100)": 0.322, "(010)": 0.341, "(110)": 0.335, "(101)": 0.263, "(011)": 0.298, "(111)": 0.284}}, "r²SCAN with spin–orbit coupling": {"rho_lambda_1e-16_ohm_m2": {"xx": 19.6, "xz": 0.691, "yy": 24.5, "zx": 0.691, "zz": 32.8, "mean": 24.5}, "mean_speed_1e5_m_s": 4.2, "ballistic_conductance_1e15_S_m2": {"(001)": 0.238, "(100)": 0.309, "(010)": 0.297, "(110)": 0.313, "(101)": 0.257, "(011)": 0.275, "(111)": 0.273}}}, "at_0_K": {"Hall_coefficient_1e-10_m3_C": {"r²SCAN": {"equal_mean_free_paths": {"xx": 2.45, "xz": -1.61, "yy": 4.11, "zx": -1.17, "zz": -1.11, "mean": 1.82}, "equal_relaxation_times": {"xx": 5.92, "xz": -0.384, "yy": 5.54, "zx": -0.698, "zz": -0.592, "mean": 3.62}}}, "largest_change_of_a_component_with_finer_meshes_and_sheets_in_r²SCAN": {"equal_mean_free_paths": {"1e-10_m3_C": 0.009, "percent_of_the_largest_component": 0.2}, "equal_relaxation_times": {"1e-10_m3_C": 0.014, "percent_of_the_largest_component": 0.2}}}, "copper_calculated_likewise": {"Hall_coefficient_at_295_K_1e-10_m3_C": {"with_the_phonons'_scattering": {"r²SCAN": -0.399, "PBEsol": -0.389, "RPBE": -0.477}, "equal_mean_free_paths": {"r²SCAN": -0.357, "PBEsol": -0.358, "LAK": -0.35, "HSE06": -0.375}, "equal_relaxation_times": {"r²SCAN": -0.452, "PBEsol": -0.453, "LAK": -0.444, "HSE06": -0.472}}, "transverse_magnetoresistance_at_100_T_nm_percent": {"r²SCAN": 0.027, "PBEsol": 0.027, "LAK": 0.027, "HSE06": 0.028}}, "structure_in_r²SCAN": {"conventional_cell": {"lengths_A": [11.2183, 8.204, 8.0996], "angles_deg": [90.0, 132.89, 90.0]}, "primitive_vectors_A": [[5.6091, -4.102, 0.0], [5.6091, 4.102, 0.0], [-5.5129, 0.0, 5.9339]], "fractional_sites": [["Ni", 0.0, 0.5, 0.0], ["Ni", 0.5, 0.0, 0.0], ["Ni", 0.7786, 0.2214, 0.0], ["Ni", 0.2214, 0.7786, 0.0], ["Ni", 0.481, 0.481, 0.7051], ["Ni", 0.519, 0.519, 0.2949], ["Bi", 0.2491, 0.2491, 0.2402], ["Bi", 0.7509, 0.7509, 0.7598], ["Bi", 0.2919, 0.2919, 0.8107], ["Bi", 0.7081, 0.7081, 0.1893], ["Se", 0.8034, 0.2439, 0.3044], ["Se", 0.7561, 0.1966, 0.6956], ["Se", 0.1966, 0.7561, 0.6956], ["Se", 0.2439, 0.8034, 0.3044]]}, "notes_on_the_results": {"doubts": ["In HSE06 the program warned of a possible lower state, with a gap or unpaired spins, though true metals can get that warning too. None was searched for.", "In r²SCAN its bands' parts of the mean Hall coefficient for equal paths nearly cancel, so unequal scattering could change even its sign."]}, "run_times": ["r²SCAN relaxation of the crystal, with a search for lower electronic states, in our DFT code (14 atoms): 361 s on 32 vCPUs (AMD EPYC).", "r²SCAN Fermi sheets at 295 K, with their orbits in a magnetic field, in our DFT code (14 atoms): 220 s on 16 vCPUs (AMD EPYC).", "r²SCAN Fermi sheets at 0 K, with their orbits in a magnetic field, in our DFT code, 2 runs (14 atoms): 65 to 153 s each on 16 vCPUs (AMD EPYC).", "PBEsol Fermi sheets at 295 K, with their orbits in a magnetic field, in our DFT code (14 atoms): 495 s on 16 vCPUs (Intel Xeon).", "LAK Fermi sheets at 295 K, with their orbits in a magnetic field, in our DFT code (14 atoms): 435 s on 16 vCPUs (Intel Xeon).", "HSE06 Fermi sheets at 295 K, with their orbits in a magnetic field, in our DFT code (14 atoms): 1,106 s on 16 vCPUs (Intel Xeon).", "r²SCAN with spin–orbit coupling Fermi sheets at 295 K, with their orbits in a magnetic field, in our DFT code (14 atoms): 1,135 s on 16 vCPUs (Intel Xeon)."]}